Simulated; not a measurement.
{"formula": "K4NaCe3Se8", "space_group": "R-3m", "property": "band gap", "method": {"name": "HSE06, without phonons or spin–orbit coupling", "program": "dft", "known_error": "We have no test on such magnets, and in our tests on 44 magnetic insulators of 3d metals HSE06 missed the measured gap by 0.7 eV on average."}, "notes": ["Whether the gap is direct is left open, since the calculated cell is nearly 4 copies of a smaller one, whose bands it folds together.", "The remaining notes are on the crystal's structure and ground state.", "r²SCAN leaves the 4f electron of trivalent Ce at the Fermi level, which can make an insulator a metal. A partly filled 4f shell has several states in r²SCAN, and a calculation can end in one that is up to 0.1 eV per atom above the lowest.", "r²SCAN+rVV10 can give a metal moments that are too large, or that the real one lacks, and can choose the wrong order."], "caution": "Some of these results are doubtful; see the notes after them.", "values": {"band_gap_eV": 1.39, "gap_type": null, "least_direct_gap_eV": null, "sizes_of_the_largest_moments_within_atomic_spheres_μB": {"Ce": 0.99}}, "structure": {"cell": {"a": 8.594, "c": 22.448}, "sites": [["K", "3a", 0, 0, 0], ["K", "9e", 0.5, 0, 0], ["Na", "3b", 0, 0, 0.5], ["Ce", "9d", 0.5, 0, 0.5], ["Se", "6c", 0, 0, 0.2375], ["Se", "18h", 0.1594, 0.8406, 0.0977]], "relaxed_in": "r²SCAN+rVV10", "starting_structure": "a calculated one from the Alexandria database"}, "ground_state": {"method": "r²SCAN+rVV10", "program": "dft", "energy_above_hull_meV_per_atom": 16, "band_gap_eV": 0.0, "magnetic_order": "ferromagnetic", "kind_of_order_is_decided_in_this_method": false}, "notes_on_the_results": {"notes": ["HSE06's state is the lower of two that were found with the d or f orbitals filled differently, by 18 meV per atom.", "The structure was relaxed as a metal's, since r²SCAN+rVV10 leaves it no gap.", "The remaining notes are on the crystal's structure and ground state.", "The magnetic order is undecided, since the lowest states are too close to rank with confidence.", "The ground state's Fermi level lies less than 0.1 eV above a gap of about 0.7 eV, with 1 electron between them for every 16 atoms, and less than 0.1 eV below a gap of about 0.4 eV, with 2 holes between them for every 16 atoms."]}, "run_times": {"this_property": ["HSE06 single point with band energies, 3 runs (16 atoms, 50 k-points, spin-polarised): from 16 min to 3.7 h (both of those: bands at 3 k-points) on 32 vCPUs (Intel Xeon), summing to 7.1 h.", "PBEsol+U single point, 2 runs (16 atoms, 9 k-points, spin-polarised): 59 to 64 s each on 4 vCPUs (Intel Xeon).", "PBEsol+U search for the lowest filling of the orbitals (16 atoms, 9 k-points, spin-polarised, light settings): 2.9 min on 4 vCPUs (Intel Xeon).", "Together these used 229 vCPU-hours."]}}